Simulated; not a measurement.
{"formula": "W2SeS3", "space_group": "Pm", "property": "point defect", "of": {"defect": "interstitial S"}, "method": {"name": "HSE06 supercell at one k-point, with the atoms held where r²SCAN+rVV10 left them after a search in PBEsol, and corrected for its size", "program": "VASP 6.6.1, with our DFT code for the band gap and the permittivities, and pydefect 0.10.1 for the correction", "known_error": "This sort of defect wasn't checked systematically, but donors' levels deeper than 0.1 eV were 0.3 eV from measured ones on average, and anion vacancies' 0.5 eV."}, "notes": ["Charges from +2 to −2 were calculated, in a supercell of 48 atoms whose images lie 9.7 Å apart. There, at one mean-value k-point, away from Γ, VASP relaxed 18 defect structures with PBEsol, and then, with r²SCAN+rVV10, the best at each charge that the defect held. A relaxation stops, often at its first step in the second functional, once it is predicted to gain under 4 meV more in the first or 8 meV in the second, and that gain is counted. One that runs out of steps may have up to 50 meV left. The size correction (after Kumagai and Oba) uses a static permittivity of 5.7 to 13.7 by axis.", "Only its likeliest places were calculated, so a lower one may have been missed. Only the nearest neighbours are listed, so longer bonds may be left out.", "The remaining notes are on the crystal's structure and ground state.", "The gap in r²SCAN+rVV10 is typically 20 to 30% too narrow, by our tests.", "With spin–orbit coupling a gap in r²SCAN+rVV10 is usually too narrow, so it needn't be nearer the real one than the gap without."], "caution": "The crystal's structure or ground state is in some doubt; see the notes after the results.", "structure": {"cell": {"a": 5.544, "b": 3.204, "c": 7.343, "beta": 120.31}, "sites": [["W", "1a", 0, 0, 0], ["W", "1b", 0.4943, 0.5, 0.9994], ["Se", "1a", 0.8442, 0, 0.2696], ["S", "1a", 0.5032, 0, 0.758], ["S", "1b", -0.0016, 0.5, 0.7539], ["S", "1b", 0.3274, 0.5, 0.2443]], "relaxed_in": "r²SCAN+rVV10", "starting_structure": "a calculated one from the Open Quantum Materials Database"}, "values": {"host_band_gap_eV": 1.54, "stable_charges": [0], "transition_levels": []}, "ground_state": {"method": "r²SCAN+rVV10", "program": "our DFT code", "energy_above_hull_meV_per_atom": 3, "magnetic_order": "none"}, "notes_on_the_results": {"notes": ["VASP then ran HSE06 on two of the defect's structures and on the perfect cell, with the atoms held. Those are the states that were stable in r²SCAN or might become so, and the hybrid hasn't tested any other charge. The valence-band top is the perfect cell's highest level, moved by r²SCAN's step from its k-point to the true top, and the gap of 1.5 eV is HSE06's by our DFT code. These values leave out spin–orbit coupling, which narrows the ground state's gap by 0.13 eV.", "The defect is neutral at every Fermi level, with no level found in the gap. No positive state was found to be stable in the gap (though the crossing (+1/0) lies only 0.06 eV inside the valence band). No negative state was found to be stable in the gap.", "Counting from the valence-band top, the study from r²SCAN+rVV10's energies, in the same gap, has no level in the gap.", "At a charge of 0, it has 1 Se at 2.21 Å and 3 W at 2.32 to 2.36 Å, and one Se atom has moved 1.7 Å away from it.", "The remaining notes are on the crystal's structure and ground state.", "The crystal's relaxation moved far from the starting structure."]}, "run_times": {"this_property": ["Our DFT code, r²SCAN single point, 2 runs (6 atoms): 7 s (72 k-points) and 13 s (320 k-points) on 4 vCPUs (AMD EPYC).", "Our DFT code, r²SCAN single point with band energies, 3 runs (6 atoms): from 6 s (180 k-points, bands at 4 k-points) to 18 s (72 k-points, bands at 165 k-points) on 4 vCPUs (AMD EPYC), summing to 33 s.", "Our DFT code, HSE06 single point with band energies (6 atoms, 144 k-points, bands at 3 k-points): 67 s on 16 vCPUs (AMD EPYC).", "Our DFT code, r²SCAN DFPT Γ-point phonons, permittivity and Born charges with their ground state (6 atoms, 140 k-points, further k-points of its own for the field's response): 30 s on 16 vCPUs (AMD EPYC).", "pydefect, finite-size charge corrections, 16 runs: 1 to 3 s each on 4 vCPUs, summing to 37 s.", "Its runs, timed or not, include those on the perfect crystal, and the semilocal search for the defect's structures."]}}